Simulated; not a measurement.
{"formula": "SrV2(PO4)2·2H2O", "space_group": "C2/m", "property": "effective masses", "method": {"name": "r²SCAN+U without spin–orbit coupling or phonons, as the bare bands' conductivity masses, averaged over each edge's carriers at 300 K", "program": "The DFT code and BoltzTraP2 26.3.1"}, "notes": ["A carrier's mass is the harmonic mean over directions.", "The distance to the next band is the least at one k-point, among the states within 0.1 eV of the edge.", "The moments are held in their order, which a real crystal may have lost at 300 K. Another order, even of nearly the same energy, can halve or double a heavy mass.", "These masses can depend strongly on the U, and with the same U two codes differed by a quarter in one of our tests. Real carriers in such a crystal may hop as small polarons, which are left out.", "Coordinates of k are in the reciprocal axes of the conventional cell.", "The remaining notes are on the crystal's structure and ground state.", "In our tests on oxides, the gap in r²SCAN with a U missed measured ones by 0.5 eV on average, and was about as often too wide as too narrow.", "r²SCAN+U can choose the wrong magnetic order, or give one to a crystal that really has none."], "caution": "Some of these results are doubtful; see the notes after them.", "structure": {"cell": {"a": 9.052, "b": 6.045, "c": 7.578, "beta": 114.53}, "sites": [["Sr", "2a", 0, 0, 0], ["V", "4f", 0.25, 0.25, 0.5], ["H", "4i", 0.0733, 0, 0.6425], ["H", "4i", 0.2498, 0, 0.7976], ["P", "4i", 0.4117, 0, 0.2168], ["O", "4i", 0.1823, 0, 0.6486], ["O", "4i", 0.2911, 0, 1.0045], ["O", "4i", 0.3058, 0, 0.3364], ["O", "8j", 0.0189, 0.2901, 0.2644]], "relaxed_in": "r²SCAN+U (U = 1 eV on V)", "starting_structure": "a calculated one from the Open Quantum Materials Database"}, "values": {"electron_mass_mₑ": 0.52, "electron_masses_by_direction_mₑ": {"at 20° from c": 0.49, "along b": 0.51, "at 20° from the normal to the bc plane": 0.55}, "electron_density_of_states_mass_mₑ": 0.51, "effective_density_of_conduction_states_at_300_K_per_cm3": 9.1e+18, "conduction_bottom_at": "Γ", "distance_to_the_next_conduction_band_of_its_spin_eV": 0.87, "hole_mass_mₑ": 9.7, "hole_masses_by_direction_mₑ": {"at 5° from a": 5.8, "along b": 12, "at 5° from the normal to the ab plane": 20}, "hole_density_of_states_mass_mₑ": 9.6, "effective_density_of_valence_states_at_300_K_per_cm3": 7.5e+20, "valence_top_at": "zone-boundary point k = (0.5, 0.5, −0.5)", "distance_to_the_next_valence_band_of_its_spin_eV": 0.21}, "ground_state": {"method": "r²SCAN+U", "program": "dft", "energy_above_hull_meV_per_atom": 25, "magnetic_order": "antiferromagnetic"}, "notes_on_the_results": {"on_the_method": {"known_error": "We have no test on magnets or on bands as narrow as its holes', whose masses depend strongly on the functional and the U, and whose real carriers often hop as small polarons."}}, "run_times": {"this_property": ["r²SCAN+U single point with band energies, 5 runs (19 atoms, 192 k-points, spin-polarised): from 19 s (bands at 303 k-points) to 57 s (bands at 146 k-points) on 16 vCPUs, summing to 3.4 min.", "BoltzTraP2, band interpolation and Boltzmann transport (19 atoms, 8 bands, 648 irreducible k-points): 17 s on 4 vCPUs (AMD EPYC).", "Together these used 56 vCPU-minutes."]}}